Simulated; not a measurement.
{"formula": "Ag2ScGaS4", "space_group": "I-4", "property": "band gap under pressure", "method": {"name": "r²SCAN, from cells of slightly less and more volume with the shape and atoms relaxed, at 0 K", "program": "dft", "known_error": "In our tests of r²SCAN on nine mostly stiff crystals without moments, the gap's dE/d ln V was on average 1.0 eV from the measured one and its dE/dP 7 meV per GPa, though a soft crystal's error per GPa can be many times that."}, "notes": ["The remaining notes are on the crystal's structure and ground state.", "r²SCAN puts Cu's and Ag's filled d levels too high, so such a compound's gap is typically 0.6 to 1.1 eV too narrow, and can close."], "caution": "Some of these results are doubtful; see the notes after them.", "values": {"gap_slope_with_pressure_meV_per_GPa": 2.7, "gap_slope_with_log_volume_eV": -0.17, "least_direct_gap_slope_with_log_volume_eV": -1.82, "hydrostatic_bulk_modulus_GPa": 63.8}, "structure": {"cell": {"a": 5.739, "c": 11.105}, "sites": [["Ag", "2a", 0, 0, 0], ["Ag", "2c", 0, 0.5, 0.25], ["Sc", "2b", 0, 0, 0.5], ["Ga", "2d", 0, 0.5, 0.75], ["S", "8g", 0.2213, 0.2641, 0.6306]], "relaxed_in": "r²SCAN", "starting_structure": "a calculated one from the Alexandria database"}, "ground_state": {"method": "r²SCAN", "program": "dft", "energy_above_hull_meV_per_atom": 74, "band_gap_eV": 2.1, "magnetic_order": "none"}, "notes_on_the_results": {"notes": ["With 2% less and more volume (steps of 0.02 in ln V), and the shape and atoms relaxed, the pressure changes by +1.34 and −1.22 GPa, which is a bulk modulus of 63.8 GPa. Each 1% of volume changes a by 0.37% and c by 0.26%.", "The r²SCAN gap changes by +3 meV when squeezed and by −4 meV when stretched, so dE/d ln V is −0.17 eV and dE/dP is 2.7 meV per GPa.", "The least direct gap changes by +36 meV when squeezed and by −37 meV when stretched, so its dE/d ln V is −1.82 eV and its dE/dP is 28.5 meV per GPa.", "A slope of under 1 eV in the volume is within the method's error, so even its sign is unsure."]}, "run_times": {"this_property": ["r²SCAN relaxation in a fixed cell, 5 runs (8 atoms, 200 k-points): from 7 s (1 step) to 11 s (3 steps) on 16 vCPUs (AMD EPYC), summing to 42 s.", "r²SCAN single point with band energies, 3 runs (8 atoms, 4×4×4 k-mesh, bands at 45 k-points): 10 to 12 s each on 4 vCPUs (AMD EPYC), summing to 33 s.", "Together these used 13 vCPU-minutes."]}}